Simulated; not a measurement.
{"formula": "RhSe2", "space_group": "Pa-3", "property": "the gap and the moments in HISS, a hybrid with two range separations", "method": {"name": "a middle-range hybrid, starting from the crystal as relaxed in r²SCAN", "program": "dft", "run_in": "HISS", "in_general": "HISS has exact exchange only at middle range (Lucero et al., 2012). Spin–orbit coupling and zero-point motion are left out. Allowing for those, in our tests it usually beat HSE06 in main-group semiconductors above 1.5 eV (tetrahedral ones mostly within 0.3), copper and silver halides, and wide-gap ionic crystals, though there it stays too narrow. Narrower gaps were too wide, and transition-metal oxides' by up to 3 eV. The DFT code gives the levels and the moments, and our own scripts find the band edges among them.", "caveats": ["The authors of HISS fitted its three parameters partly to the band gaps of a small set of solids, and this crystal may have been among them."]}, "notes": ["The DFT code calculated the crystal as relaxed in r²SCAN, with no atom moved, in HISS, which has exact exchange only at middle range, on PBE: at most 36%, where two electrons are 0.8 Å apart, and none where they meet or are far apart.", "The ground state has no moments and none were allowed here, so a gap that needs them would be missed."], "structure": {"cell": {"a": 6.049}, "sites": [["Rh", "4a", 0, 0, 0], ["Se", "8c", 0.3778, 0.3778, 0.3778]], "relaxed_in": "r²SCAN", "starting_structure": "a calculated one from the Materials Project"}, "values": {"band_gap_by_HISS_in_eV": 0, "excess_of_the_least_direct_gap_over_the_band_gap_by_HISS_in_eV": null}, "notes_on_the_results": {"notes": ["Band gap (HISS): none.", "Band gap (r²SCAN): none, so it is a metal. The density of states at the Fermi level, averaged over about 0.1 eV, is 0.74 per eV per atom."]}, "run_times": {"this_calculation": ["HISS single point with band energies (12 atoms, 5×5×5 k-mesh, bands at 9 k-points): 4.3 min on 16 vCPUs (AMD EPYC).", "HISS single point (12 atoms, 5×5×5 k-mesh): 31 s on 16 vCPUs (AMD EPYC).", "Together these used 78 vCPU-minutes."]}}